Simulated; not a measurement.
{"formula": "Y6ZnS5", "space_group": "C2/m", "property": "optical response and colour of a metal", "method": {"name": "r²SCAN", "program": "dft", "known_error": "In our tests on 21 metals, its reflectance near 633 nm missed the measured one by 4 percentage points in the median, but by 19 to 28 in copper, TiN and AuAl₂, and in an earlier test by 38 in VN."}, "notes": ["The spectrum is that of independent particles, without local fields or spin–orbit coupling. The free electrons' damping isn't calculated, but taken as 0.1 eV. The transitions between bands are smeared by 0.1 eV, and their lifetimes, which would smooth peaks and dips, are left out.", "A reflectance is a flat surface's at normal incidence, and the colour is that of its mirror reflection in daylight. They and ε are means over polarisations. The film is free-standing and has that mean ε, and the sunlight is AM1.5G. The sphere is far smaller than the wavelength, and a value for a range is a mean over photon energy.", "The lowest plasmon is taken as the first energy at which ε₁ rises through zero with an ε₂ under 2, or under 5 if that zero is sharp. The strongest peak of energy loss can lie far higher. Over 8 eV ε₁ often grazes zero, so the plasmon can be many eV wide, and another zero could have counted. Its energy hasn't been tested against measurement."], "structure": {"cell": {"a": 6.853, "b": 11.845, "c": 6.845, "beta": 109.44}, "sites": [["Y", "4i", 0.2492, 0, 0.7519], ["Y", "8j", 0.2516, 0.334, 0.7522], ["Zn", "2a", 0, 0, 0], ["S", "2d", 0, 0.5, 0.5], ["S", "4g", 0, 0.3339, 0], ["S", "4h", 0, 0.1689, 0.5]], "relaxed_in": "r²SCAN", "starting_structure": "a calculated one from the Alexandria database"}, "values": {"unscreened_plasma_energy_of_free_electrons_eV": 3.34, "least_unscreened_plasma_energy_over_polarisations_eV": 3.26, "polarisation_of_plasmon_and_onset": "none, as they are those of the mean ε", "lowest_plasmon_eV": 15.48, "interband_onset_eV": null, "reflectance_percent": {"450 nm": 36, "550 nm": 48, "633 nm": 52, "650 nm": 53}, "permittivity_at_633_nm": {"ε1": -3.9, "ε2": 9.9}, "interband_ε2": {"0.5 eV": 27, "0.75 eV": 25, "1 eV": 25, "1.25 eV": 23, "1.5 eV": 17, "2 eV": 9.4, "3 eV": 4.3, "5 eV": 4.2}, "plasmonic_quality_−ε1/ε2_at_633_nm": 0.4, "colour_CIELAB": {"L*": 74, "a*": 0, "b*": 14, "C*": 14}, "sunlight_absorbed_by_an_opaque_piece_percent": 48, "daylight_through_a_10_nm_film_percent": 47, "width_of_hyperbolic_range_eV": 0.0, "absorption_of_a_small_sphere_in_water_um2_per_um3": {"400 to 700 nm": 35, "700 to 1350 nm": 7.9}, "mean_interband_ε2_from_800_to_2500_nm": 23}, "ground_state": {"method": "r²SCAN", "program": "dft", "energy_above_hull_meV_per_atom": 0, "magnetic_order": "none"}, "notes_on_the_results": {"notes": ["The free electrons' plasma energy is 3.34 eV (3.4 at 4° from a, 3.3 nearly perpendicular to the ab plane and 3.3 along b). The mean ε₁ first rises through zero at 3.03 eV, but with an ε₂ of 4.3 that is too damped to count as a plasmon. With such a loss a zero counts only if its width is under a fifth of its energy, and this one's width is more than that energy. The lowest zero that is sharp, or has little loss, is the plasmon at 15.48 eV.", "The mean ε₂ of the transitions between bands is already over 1 at 0.3 eV, the lowest energy that is looked at, so no onset is given. A clear window, in which it stays under 1 just above the plasmon, is looked for only where the plasmon lies under 5 eV.", "At 633 nm, depending on the polarisation, the reflectance runs from 51 to 54%, a contrast of 3 points.", "Between 0.5 and 5 eV, a small sphere of it in water absorbs with its most prominent peak at 2.88 eV, where its cross-section for each volume is 47 μm² per μm³ and ε is −1.2 + 4.4i for the polarisation that absorbs most. The sphere's plasmon needs ε₁ near −3.5 and a small ε₂.", "From 0.65 eV to 1.23 eV, ε₁ is negative for one polarisation and positive for another, and that is the widest of several such stretches. But to count as hyperbolic it has to be larger in size than ε₂ in both, and no such range is 0.05 eV wide. Within that stretch it comes nearest at 0.82 eV, where ε is −7.5 + 25i at 41° from c and 2.5 + 26i at 22° from a."]}, "run_times": {"this_property": ["r²SCAN single point with independent-particle optics (12 atoms, 252 k-points, 126-point k-mesh for the optics, 161 bands, k·p interpolation between the k-points): 56 s on 16 vCPUs (AMD EPYC)."]}}